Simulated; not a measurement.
{"formula": "V2GaC", "space_group": "R-3m", "property": "magnetic moments under pressure", "method": {"name": "r²SCAN, from cells of slightly less and more volume with the shape and atoms relaxed, at 0 K", "program": "dft", "known_error": "In our tests of r²SCAN on three strongly magnetic metals, the net moment's fall with pressure was within 12% of the measured one in two of them, but three times too small in YFe₂, and in 29 crystals whose d ln m/d ln V was 1 or more, another meta-GGA found no magnetic order in half, and typically differed by a factor of two in the rest."}, "caution": "The crystal's structure or ground state is in some doubt; see the notes after the results.", "values": {"log_moment_slope_with_log_volume": 9.98, "hydrostatic_bulk_modulus_GPa": 164}, "structure": {"cell": {"a": 2.925, "c": 19.365}, "sites": [["V", "6c", 0, 0, 0.223], ["Ga", "3a", 0, 0, 0], ["C", "3b", 0, 0, 0.5]], "relaxed_in": "r²SCAN", "starting_structure": "a calculated one from the Alexandria database"}, "ground_state": {"method": "r²SCAN", "program": "dft", "energy_above_hull_meV_per_atom": 75, "magnetic_order": "antiferromagnetic", "kind_of_order_is_decided_in_this_method": false}, "notes_on_the_results": {"notes": ["With 2% less and more volume (steps of 0.02 in ln V), and the shape and atoms relaxed, in the same magnetic order, the pressure changes by +3.45 and −3.12 GPa, which is a bulk modulus of 164 GPa. Each 1% of volume changes a by 0.34% and c by 0.32%.", "The integral of the spin density's size, which is 0.28 μB per atom, changes by −21.14% when squeezed and by +18.77% when stretched, so d ln m/d ln V is 9.98.", "The remaining notes are on the crystal's structure and ground state.", "The crystal lies 75 meV per atom above another structure of this formula, one from the Materials Project in space group P6_3/mmc.", "The magnetic order is undecided, since the lowest states are too close to rank with confidence. DFT often gives a metal weak moments that the real one lacks, so this one's may not be real.", "In its magnetic order, a distortion strains the crystal by up to 0.3%, which is averaged out in the structure that is given."]}, "run_times": {"this_property": ["r²SCAN relaxation in a fixed cell, 9 runs (8 atoms, 880 k-points, spin-polarised): from 11 s (2 steps) to 49 s (4 steps) on 16 vCPUs, summing to 3.2 min."]}}